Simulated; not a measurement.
{"formula": "GeSb2Te4", "space_group": "R-3m", "property": "core-level shift in X-ray photoemission", "of": {"line": "Te 3d", "reference": "NiTe₂, in space group 164"}, "method": {"name": "r²SCAN without spin–orbit coupling, with a core electron taken out of one atom in a supercell of 112 atoms, and the valence electrons relaxed (ΔSCF). Our own script subtracts the reference crystal's result", "program": "VASP 6.6.1, with our DFT code and pydefect 0.10.1 for a charged supercell's images", "known_error": "In our tests on 31 lines of mostly covalent crystals with a gap and no oxygen or halogen, it missed the measured shifts by 0.3 eV on average, usually too high, and by about 0.9 in diamond, AlN and ZnS, while in ionic oxides most shifts were about 1 eV too high."}, "notes": ["The hole leaves the supercell charged. The screening part includes a correction of +0.03 eV for its periodic images, with the electrons' permittivity of 29.0 to 49.6 that our DFT code gives in r²SCAN.", "Counted from the valence band's top, as the known error's measurements of such crystals are too, a shift tells as much of that top as of the atom's charge. Counted from the Fermi level, as most spectra are, the line would lie higher by up to that top's real distance from the conduction band. The top is r²SCAN's, whose error differs between kinds of state, so a small shift between two crystals with unlike tops may be the functional's.", "If the valence band's top is mainly of the p states of Te, spin–orbit coupling would raise it, and the shift with it, by tenths of an eV.", "The sites of Te are numbered as the structure lists them, and a value without a site is the mean over its atoms.", "A positive shift is a higher binding energy than the reference's. The initial-state part is from the level's depth in the ground state, and the screening part is positive where the hole is screened less well than in the reference. Satellites, vibrations and surfaces are left out.", "The level's depth is from the crystal's own cell, and the screening part from two runs of the supercell with the same settings, with the hole and without. There the hole's atom is a species of its own, and the others may have softer PAW files.", "The reference was calculated at its measured structure.", "The remaining notes are on the crystal's structure and ground state.", "Without spin–orbit coupling, a narrow gap in r²SCAN+rVV10 of a compound of Sb, Te, Hg or Tl can be too wide as well as too narrow.", "With spin–orbit coupling a gap in r²SCAN+rVV10 is usually too narrow, so it needn't be nearer the real one than the gap without."], "structure": {"cell": {"a": 4.26, "c": 41.382}, "sites": [["Ge", "3a", 0, 0, 0], ["Sb", "6c", 0, 0, 0.4224], ["Te", "6c", 0, 0, 0.1302], ["Te", "6c", 0, 0, 0.2928]], "relaxed_in": "r²SCAN+rVV10", "starting_structure": "a calculated one from the Alexandria database"}, "values": {"binding_energy_from_the_valence_band_top_eV": 572.59, "binding_energy_shift_eV": -0.03, "initial_state_part_eV": -0.3, "screening_part_eV": 0.27, "binding_energy_from_the_valence_band_top_by_site_eV": {"Te1": 572.64, "Te2": 572.54}, "binding_energy_shift_by_site_eV": {"Te1": 0.02, "Te2": -0.08}, "initial_state_part_by_site_eV": {"Te1": -0.19, "Te2": -0.4}, "screening_part_by_site_eV": {"Te1": 0.21, "Te2": 0.33}, "counted_from": "the valence band's top", "reference_counted_from": "the Fermi level"}, "ground_state": {"method": "r²SCAN+rVV10", "program": "our DFT code", "energy_above_hull_meV_per_atom": 8, "magnetic_order": "none"}, "run_times": {"this_property": ["Our DFT code, r²SCAN DFPT permittivity and Born charges with their ground state (7 atoms, 169 k-points, 289-point k-mesh for the density and further k-points of its own for the field's response): 80 s on 16 vCPUs (AMD EPYC).", "pydefect, image-charge correction: 2 s on 4 vCPUs (AMD EPYC).", "Its runs, timed or not, include those on its reference."]}}